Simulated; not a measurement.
{"formula": "Y2Fe2Ni15", "space_group": "R-3m", "property": "Bader charges", "method": {"name": "r²SCAN, with Bader's analysis of the density", "program": "our DFT code", "known_error": "In our tests on over 100 crystals, our DFT code's and VASP's mean charges of an element differed by 0.01 e in the median, and by about 0.3 e at most, in perchlorates, where our DFT code's match a calculation with all the electrons."}, "notes": ["Sites are numbered by element in the order of the structure's list, and are given only where an element's atoms differ by 0.05 e or more.", "A Bader charge is not an oxidation state: in a salt it's usually smaller, and in an alloy it also counts how the atoms share the space.", "Our own script averages the atoms' charges, and gives any maximum of the density on a bond between two like atoms of a non-metal or metalloid to those atoms.", "Electrons between the atoms, as in an electride, count as an atom's unless the density has a maximum there.", "The remaining notes are on the crystal's structure and ground state.", "r²SCAN puts the magnetic metals Cr, Fe and Co too low in energy beside many of their compounds, so one that has been made can seem unstable, most of all where that element is among its competing phases.", "r²SCAN can give a metal moments that are too large, or that the real one lacks, and can choose the wrong order."], "values": {"mean_charges_e": {"Y": 1.75, "Fe": 0.41, "Ni": -0.29}, "charges_of_unlike_sites_e": {"Ni1": -0.29, "Ni2": -0.24, "Ni3": -0.33}, "mean_basin_volumes_Å3": {"Y": 14.0, "Fe": 11.1, "Ni": 12.4}}, "structure": {"cell": {"a": 8.232, "c": 12.042}, "sites": [["Y", "6c", 0, 0, 0.3437], ["Fe", "6c", 0, 0, 0.0946], ["Ni", "9d", 0.5, 0, 0.5], ["Ni", "18f", 0.2961, 0, 0], ["Ni", "18h", 0.1654, 0.8346, 0.1768]], "relaxed_in": "r²SCAN", "starting_structure": "a calculated one from the Alexandria database"}, "ground_state": {"method": "r²SCAN", "program": "our DFT code", "energy_above_hull_meV_per_atom": 40, "magnetic_order": "ferromagnetic"}, "run_times": {"this_property": ["Our DFT code, r²SCAN single point with Bader charges (19 atoms, 400 k-points, spin-polarised): 72 s on 16 vCPUs (AMD EPYC)."]}}